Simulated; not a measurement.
{"material": "amorphous In₈₃W₁₇ oxide", "nominal_atomic_percent": {"In": 30.13, "O": 63.7, "W": 6.17}, "how_its_cells_were_made": "The learned potential PET-MAD-S 1.6 cooled 6 melts of about 100 atoms (starting temperature 3000 to 3600 K) at 65 to 80 K/ps, with its pressure corrected to DFT's, to 45% of their starting temperature, and then to 300 K in a few ps. VASP, in r²SCAN+rVV10 without spin, then relaxed each glass's atoms and volume at 0 K. Springs kept the hot anions from pairing. So fast a quench leaves more disorder than a real glass has, and the composition may really crystallise or unmix.", "cell": "Number 4 of 6. One cell's values scatter about the glass's.", "atoms_in_the_cell": {"In": 30, "O": 63, "W": 6}, "structure": {"method": "A learned potential's quench, last relaxed in r²SCAN+rVV10 by our DFT code.", "cubic_cell_side_angstrom": 10.893, "positions_angstrom": {"In": [[7.26, 9.92, 4.15], [5.64, 2.22, 2.16], [9.67, 6.94, 4.7], [8.82, 1.74, 1.81], [7.57, 7.02, 1.57], [4.35, 0.26, 9.73], [7.56, 1.52, 9.64], [4.56, 5.53, 0.95], [4.08, 10.82, 4.23], [2.97, 8.47, 0.49], [0.44, 0.62, 3.98], [1.85, 1.35, 7.3], [7.26, 4.49, 3.89], [10.32, 6.33, 7.73], [10.13, 9.23, 2.13], [1.06, 0.2, 0.39], [6.48, 10.15, 1.11], [4.84, 7.44, 3.67], [10.51, 3.9, 4.21], [8.9, 1.71, 6.01], [1.57, 8.49, 3.82], [7.91, 4.52, 10.79], [5.77, 7.62, 9.5], [6.01, 10.2, 7.06], [7.62, 4.22, 7.54], [4.63, 3.47, 8.69], [2.3, 5.77, 5.87], [2.17, 5.83, 9.52], [0.19, 5.84, 1.34], [10.24, 9.85, 6.52]], "O": [[0.22, 1.43, 9.81], [1.31, 5.53, 7.74], [0.3, 5.44, 5.29], [7.19, 0.66, 2.64], [2.49, 10.15, 10.14], [3.28, 4.16, 4.43], [3.29, 1.85, 8.76], [1.37, 10.21, 7.57], [2.87, 6.96, 4.19], [5.74, 3.04, 4.23], [8.9, 2.26, 8.12], [9.38, 7.64, 9.05], [5.03, 9.35, 10.74], [10.5, 0.44, 1.92], [3.73, 4.48, 6.86], [6.39, 6.05, 0.03], [0.02, 0.96, 6.08], [6.8, 8.44, 7.79], [1.47, 2.4, 4.06], [10.49, 9.6, 4.21], [9.2, 10.26, 8.41], [10.83, 7.36, 2.86], [5.79, 0.16, 5.26], [7.35, 3.46, 1.89], [2.18, 10.32, 4.62], [8.05, 8.91, 2.34], [5.8, 3.14, 6.89], [9.29, 4.68, 8.83], [9.63, 2.09, 3.8], [5.61, 1.2, 0.35], [7.49, 8.44, 10.64], [1.91, 6.57, 0.53], [7.8, 7.96, 5.0], [3.51, 1.77, 5.88], [4.08, 9.84, 7.95], [1.19, 7.91, 9.02], [3.83, 4.73, 10.06], [6.09, 0.67, 8.55], [6.66, 3.49, 9.43], [10.46, 9.29, 0.01], [8.48, 6.17, 6.56], [0.62, 3.03, 7.74], [2.64, 7.81, 6.7], [6.08, 5.56, 5.43], [6.22, 6.06, 2.82], [1.64, 9.46, 1.87], [1.89, 2.01, 1.26], [10.66, 7.88, 6.3], [8.32, 10.64, 5.87], [3.64, 7.56, 9.35], [9.06, 2.72, 10.8], [9.1, 5.33, 3.44], [1.13, 4.34, 2.46], [8.39, 3.64, 5.63], [5.35, 9.48, 3.07], [6.28, 6.03, 7.98], [4.02, 3.8, 1.89], [8.22, 10.85, 10.87], [9.15, 6.0, 0.69], [5.36, 8.06, 5.66], [4.26, 7.38, 1.66], [0.51, 4.24, 10.28], [3.79, 1.58, 3.03]], "W": [[2.48, 8.8, 8.13], [4.45, 3.27, 5.56], [10.52, 3.05, 9.23], [6.72, 6.98, 6.38], [9.01, 9.18, 9.82], [2.46, 3.01, 2.6]]}}, "density": {"method": "The volume that VASP's r²SCAN+rVV10 gave after the learned potential's quench.", "known_error": "It was 4% from the measured density (root mean square) in 45 oxide glasses and dense films.", "g_per_cm3": 7.14}, "thermal_conductivity": {"method": "Calculated by the harmonic theory of Allen and Feldman, in r²SCAN+rVV10 without spin, by our plane-wave PAW DFT code. That relaxed the cell's atoms again at its volume, to 0.003 eV/Å, and found its force constants by perturbation theory, at 500 eV and Γ. They were interpolated to 4×4×4 wavevectors, with the long-ranged forces of the Born charges. A mode's diffusivity sums its couplings to the others by the heat flux, and we gave that sum's delta function a Gaussian's standard deviation of 1 meV, which is four spacings of the lower half of the modes. The modes have Bose–Einstein statistics, and the structure is frozen at every temperature. Anharmonicity, the long free paths of sound waves, any electrons' heat and a film's interfaces are left out.", "known_error": "It usually reads low, and it failed its check on films. For about 55 bulk oxide glasses at room temperature, it gave a median 0.8 of the measured value, and 0.65 to 1.1 for eight in ten. About a quarter of those were measured as diffusivities, which we multiplied by our own heat capacities. For 19 oxide and nitride films the median was 0.8 too, but that range was 0.5 to 1.6, and it predicted the changes between one laboratory's films no better than assuming none. In–Zn and In–Ga–Zn oxides read 0.45 to 0.75, and no oxide of Hf or Zr could be checked. Other temperatures are nearly unchecked, and the cold values can be much lower still, as Si₃N₄'s was at 100 K.", "cautions": ["Some of these results are doubtful; see the notes after them."], "at_300_k_w_per_m_k": 0.748, "along_x_y_and_z_at_300_k_w_per_m_k": [0.753, 0.741, 0.749], "by_temperature_w_per_m_k": {"100 K": 0.431, "150 K": 0.558, "200 K": 0.646, "250 K": 0.706, "300 K": 0.748, "400 K": 0.798, "500 K": 0.826, "600 K": 0.842}, "notes_on_the_results": {"cautions": ["In this cell, some interpolated modes away from Γ are imaginary, and are left out."]}}, "dielectric_response": {"method": "Perturbation theory in r²SCAN+rVV10 by our DFT code, on a shifted 2×2×2 mesh, with the ions' part from the harmonic modes at Γ. One soft mode can dominate that part in a cell.", "known_error": "These weren't themselves checked against measurements. In 356 oxide cells both constants were a median 2% above those of a method in VASP, whose static constant erred by about 25% against measured oxides. That one was 1.6 to 1.8 times too high for five of nine films with much La or Zr, and only 0.4 to 0.6 of the four highest measured constants, those of Nb₂O₅, SrTa₂O₆, LaLuO₃ and a bismuth borate.", "electronic_dielectric_constant": 4.52, "static_dielectric_constant": 19.7, "mean_born_charges_e": {"In": 3.41, "O": -2.19, "W": 5.99}}, "run_times": ["r²SCAN+rVV10 relaxation, perturbation theory with a field and Allen–Feldman sums in our DFT code (99 atoms): 543 s on 16 vCPUs (AMD EPYC)."]}